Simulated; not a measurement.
{"formula": "SrCaS6", "space_group": "C2", "property": "Bader charges", "method": {"name": "r²SCAN, with Bader's analysis of the density", "program": "our DFT code", "known_error": "In our tests on over 100 crystals, our DFT code's and VASP's mean charges of an element differed by 0.01 e in the median, and by about 0.3 e at most, in perchlorates, where our DFT code's match a calculation with all the electrons."}, "notes": ["Sites are numbered by element in the order of the structure's list, and are given only where an element's atoms differ by 0.05 e or more.", "A Bader charge is not an oxidation state: in a salt it's usually smaller, and in an alloy it also counts how the atoms share the space.", "Our own script averages the atoms' charges, and gives any maximum of the density on a bond between two like atoms of a non-metal or metalloid to those atoms.", "The remaining notes are on the crystal's structure and ground state.", "The gap in r²SCAN is typically 20 to 30% too narrow, by our tests."], "structure": {"cell": {"a": 7.881, "b": 7.075, "c": 6.838, "beta": 90.7}, "sites": [["Sr", "2a", 0, 0, 0], ["Ca", "2b", 0, 0.495, 0.5], ["S", "2a", 0, 0.456, 0], ["S", "2b", 0, 0.9697, 0.5], ["S", "4c", 0.1583, 0.6331, 0.8441], ["S", "4c", 0.1751, 0.1493, 0.6342]], "relaxed_in": "r²SCAN", "starting_structure": "a calculated one from the Open Quantum Materials Database"}, "values": {"mean_charges_e": {"Sr": 1.57, "Ca": 1.55, "S": -0.52}, "charges_of_unlike_sites_e": {"S1": -0.22, "S2": -0.2, "S3": -0.67, "S4": -0.68}, "mean_basin_volumes_Å3": {"Sr": 19.0, "Ca": 14.1, "S": 26.3}}, "ground_state": {"method": "r²SCAN", "program": "our DFT code", "energy_above_hull_meV_per_atom": 66, "magnetic_order": "none"}, "run_times": {"this_property": ["Our DFT code, r²SCAN single point with Bader charges (8 atoms, 196 k-points): 15 s on 4 vCPUs (AMD EPYC)."]}}